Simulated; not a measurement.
{"step": "SiH3Cl* → SiH3* + Cl*", "covered_by": "F*, 16 in the cell, or 10.1 a nm²", "face": "MnP-type RhSi(011)", "about": "Part of a network of reactions for the thermal atomic layer deposition of RhSi on itself. The slab was cut from the crystal at rev-vdW-DF2's lattice (a = 5.570, b = 3.107, c = 6.393 Å), and is 7.0 Å thick, with its lowest 50% of atoms held and Si outermost. In rev-vdW-DF2 it had the lowest surface energy of 38 endings of 9 low-index faces that aren't polar, each in its smallest cell, at chemical potentials midway between those of the film's equilibria with its two neighbouring solids. In rev-vdW-DF2's tests of this slab with Cl, CO and an adatom, a finer k-mesh than the energies' moved an energy of adsorption by up to 0.02 eV (1.2%), and more held layers by 0.05 eV (3.8%), where the percentages are of those energies' mean size. The film is taken to be this form of the crystal, though it may grow in another, or be amorphous.", "method": "Plane-wave PAW DFT in our DFT code. rev-vdW-DF2 made the structures and vibrations, from starts that learned potentials proposed, and r²SCAN+rVV10, optB88-vdW and RPBE are single points on those structures. optB88-vdW is close kin to rev-vdW-DF2, so their agreement shows little. RPBE has no dispersion, so it binds large fragments too weakly, to the slab and to each other. A star marks what is adsorbed. Energies are electronic, with no zero-point energy unless they say so. PET-MAD ran with D3 dispersion. The slab is Rh48Si48, with its lowest 48 atoms held, in a cell of 1.58 nm² by 25 Å, with a dipole correction. Its k-mesh is 2×2 shifted for structures and 2×2 shifted for energies, which are extrapolated from a Gaussian smearing of 0.2 eV. Each energy had a search for lower electronic states. rev-vdW-DF2's also tested for a magnet, and the other methods have spin only where it found one. In a bond or a structure the slab's atoms are marked (s) and the layer's (l), and z is from the slab's highest atom under the layer alone. Atoms count as bonded within 1.22 times the sum of their covalent radii plus 0.1 Å, and hollows of different stacking aren't told apart. Wavenumbers are with the slab held still, so by the reduced mass the stretch of a bond to one of its atoms is too low, by up to about half where that atom is much the lighter. The layer is held still too, so the stretch of a heavy atom's bond to one of its light atoms can be several times too low. The layer's copies are spectators, and whatever the equation names is added to them. Every structure has that same count, which stay whole on the slab but are arranged anew, and its energy is taken against the layer alone, as its own search arranged it, which needn't be the lowest way. What is added can squeeze the spectators into the rest of a small cell, which can cost more than on a wide face at this coverage. Only a metal atom that is added, bare or in a complex, may bond to spectators, and not if one of its ligands is their like. Any other bond to one counts as another species, and so as another step. Whether such a layer would form, or last at a process's temperature, isn't tested here. Each reactant and product is at its lowest found, in a cell of its own with the whole layer. But SiH3Cl* was sought by landing the free molecule, so a lower form may lie behind a barrier. A path may pass through such a form, and the values still count from the given one.", "the_layer_alone_in_rev-vdW-DF2": {"copies_by_their_bonds": {"F to 1 Si": 13, "F to 1 Rh and 1 Si": 3}, "it_rebuilds_the_face": "It moves atoms of the slab by up to about 1.8 Å."}, "search": "The learned potential PET-MAD began 36 scans and 80 guesses with the bonds half made, tried tops in 96 further arrangements of the spectators, and refined the lowest. DFT tried 3 of its lowest paths, and a lower one may exist. Moves between sites, of the spectators too, are taken to be faster than the step.", "known_errors": ["Against 15 barriers of small molecules on Ru, Rh, Ir and NiAl, derived from measurements (three are those of functionals that match molecular beams, one of them RPBE), the mean absolute error was 0.41 eV (46% of the mean size) in rev-vdW-DF2, 0.50 (55%) in r²SCAN+rVV10, 0.35 (39%) in optB88-vdW and 0.16 (18%) in RPBE. On average rev-vdW-DF2 put the 7 from the gas 0.56 eV (77%) too low, the 5 splittings on the surface 0.29 eV (31%) too low and the 3 recombinations 0.28 eV (22%) too high. In rev-vdW-DF2, 29 differences between them of over 0.2 eV (0.87 on average) were 58% off, and 86% had the right sign. So rev-vdW-DF2 missed our pass mark (0.2 eV and 25%, with differences under 50% off and 85% right in sign). RPBE met it. Trends between faces are barely tested. No measured case had a halogen, a precursor or a large ligand, or was on Mo or a silicide.", "That check is of clean faces. Among spectators only two values were checked, water's binding among O on Ru and CO's barrier to burning among O on Rh (with 0.44 of a layer, against the measured 0.5), and the mean absolute error was 0.18 eV (20% of the mean size) in rev-vdW-DF2, 0.33 (37%) in r²SCAN+rVV10, 0.18 (21%) in optB88-vdW and 0.27 (30%) in RPBE. These are too few for a pass.", "A lower arrangement may exist. A fragment that is no step's reactant has seldom had such a start.", "Of 161 random states and tops on covered faces, a search twice as long from another seed found one lower by over 0.1 eV for 29 (18%), by 1.12 eV at most, and only a higher one for 25. It found one for 1 of the 2 that had none.", "In 14 random cases with no spin in the narrower cells, VASP's r²SCAN+rVV10 gave the saddles' heights over their two ends within 0.008 eV of this program's on average (1.0% of their mean size), and 0.04 eV at worst."], "outcome": "The top is a saddle that was converged on DFT's forces, with a negative curvature along its mode. DFT relaxations from its two sides gave the structures before and after it. Those could stop at 0.05 eV/Å, so either may be a shelf and no true minimum. It's the highest point of a path of several stages, not all of which DFT followed. An earlier saddle, 2.98 eV lower in rev-vdW-DF2, changes how the reactants are bound, and this top is from a further search that began beyond it.", "top_above_the_reactants_eV": {"covered": {"r²SCAN+rVV10": 3.43, "optB88-vdW": 3.41, "RPBE": 3.82}, "clean": {"rev-vdW-DF2": 0.0, "r²SCAN+rVV10": 0.01, "optB88-vdW": 0.01, "RPBE": 0.04}}, "top_above_the_free_molecule_eV": {"covered": {"r²SCAN+rVV10": 2.82, "optB88-vdW": 2.77, "RPBE": 4.13, "signs": "agree"}, "clean": {"rev-vdW-DF2": -0.61, "r²SCAN+rVV10": -0.68, "optB88-vdW": -0.54, "RPBE": 0.12}}, "top_above_the_products_eV": {"covered": {"r²SCAN+rVV10": 4.7, "optB88-vdW": 4.25, "RPBE": 4.34}}, "reaction_energy_eV": {"covered": {"rev-vdW-DF2": -1.02, "r²SCAN+rVV10": -1.27, "optB88-vdW": -0.83, "RPBE": -0.51, "range": "0.76 eV, 84% of their mean size (0.44 eV without RPBE)", "signs": "agree"}}, "rise_of_the_top_from_the_clean_face_eV": {"r²SCAN+rVV10": 3.5, "optB88-vdW": 3.31, "RPBE": 4.01, "signs": "agree"}, "rates": {"about": "By transition-state theory, at kT/h over the highest in free energy of the top and the two sides, with no tunnelling, diffusion or count of equivalent paths. Where two fragments meet, a constant is per site, and is to be multiplied by both coverages. The adsorbate's atoms vibrate harmonically on a rigid slab, with imaginary modes and those under 50 cm⁻¹ raised to that, which understates the entropy of what is loosely bound. They leave out the layer's own vibrations and the entropy of its arrangements.", "°C": [200, 300, 400], "forward": {"rev-vdW-DF2_zero_point_change_to_the_top_eV": -0.05, "rev-vdW-DF2_prefactor_over_the_top_at_300_°C_per_s": "2.1e+12", "log10_rate_constant_per_s": {"rev-vdW-DF2": [-23.5, -17.2, -12.8], "r²SCAN+rVV10": [-23.7, -17.4, -13.0], "optB88-vdW": [-23.5, -17.3, -12.8], "RPBE": [-27.9, -20.9, -15.9], "range": [4.4, 3.7, 3.1], "range_without_RPBE": [0.2, 0.2, 0.2]}}, "backward": {"rev-vdW-DF2_zero_point_change_to_the_top_eV": -0.02, "rev-vdW-DF2_prefactor_over_the_top_at_300_°C_per_s": "5.9e+13", "log10_rate_constant_per_s": {"rev-vdW-DF2": [-33.1, -24.9, -19.1], "r²SCAN+rVV10": [-36.1, -27.3, -21.2], "optB88-vdW": [-31.3, -23.3, -17.8], "RPBE": [-32.3, -24.2, -18.5], "range_without_RPBE": [4.8, 4.0]}}, "from_the_gas": {"about": "Of an ideal gas that is trapped at every collision, and then either leaves or takes this step, on 15 sites a nm². It assumes a free way to where the path begins, which may be a ready hole in the layer, so the real chance may be orders of magnitude lower.", "collisions_per_site_and_s_at_10_Pa": [9900.0, 9000.0, 8300.0], "log10_chance_per_collision_if_the_way_in_is_free": {"rev-vdW-DF2": [-34.0, -28.5, -24.6], "r²SCAN+rVV10": [-33.5, -28.1, -24.3], "optB88-vdW": [-33.0, -27.7, -23.9], "RPBE": [-47.4, -39.6, -34.1], "range": [14.4, 11.9, 10.2], "range_without_RPBE": [1.0, 0.8, 0.7]}}}, "in_rev-vdW-DF2": {"apart": {"SiH3Cl*": "Cl to 1 Rh", "Cl*": "Cl to 2 Rh and 1 Si", "SiH3*": "Si to 2 Rh; H to 1 Rh"}, "along_the_path": {"before": {"eV_against_the_top_on_the_structures_mesh": -1.18, "parting_Si1–Cl5_Å": 2.1, "bonded": "Cl to 1 Rh"}, "top": {"eV_against_the_top_on_the_structures_mesh": 0.0, "parting_Si1–Cl5_Å": 2.54, "bonded": "Si to 1 Si; Cl to 1 Rh"}, "after": {"eV_against_the_top_on_the_structures_mesh": -1.03, "parting_Si1–Cl5_Å": 4.6, "bonded": "Si to 1 Si; Cl to 2 Rh"}}, "at_the_top": {"bonds_to_the_slab_Å": {"Si1–Si(s)": [2.64], "Cl5–Rh(s)": [2.47]}, "own_bonds_Å": {"Si1–H2": 1.48, "Si1–H3": 1.52, "Si1–H4": 1.48, "Si1–Cl5": 2.54}, "bader_charge_e": -0.02, "bader_charges_e": {"Si1": 2.25, "H2": -0.6, "H3": -0.58, "H4": -0.6, "Cl5": -0.48}, "work_function_eV": {"the_layer_alone": 6.81, "with_it": 6.58}, "wavenumbers_cm-1": "273i 47 82 95 153 211 255 420 535 786 877 940 1999 2201 2242", "to_the_nearest_spectators_Å": ["H4–F(l) 2.73", "Cl5–F(l) 3.24", "Si1–F(l) 3.26"], "structure_Å": "Si1 0.00 0.00 1.41; H2 0.54 0.88 2.47; H3 -1.48 0.30 1.34; H4 0.19 -1.46 1.57; Cl5 2.35 0.21 0.47; Si(s) -0.48 0.49 -1.14; Rh(s) 1.88 0.90 -1.85; F(l) 0.26 -3.92 0.39; F(l) 4.13 -2.49 0.62; F(l) 0.94 3.08 0.86"}}, "notes": ["SiH3Cl* is bound differently on the clean face (Si to 1 Rh; H to 1 Rh), so the two faces' values are of unlike states.", "On the clean face, the saddle's mode hardly changes the reacting Si–Cl distance, so it's mainly another motion, such as a turn, a slide or an approach to the slab.", "In RPBE the reactant lies above the free molecule at this structure, so barriers and rates from that state mean little there."], "doubts": ["Some of these results are doubtful; see the notes after them."], "notes_on_the_results": {"doubts": ["SiH3Cl*, with the layer, moves an atom of the slab by about 1.8 Å, so it doesn't simply lie on the face as that was cut.", "In rev-vdW-DF2 1 of 7 starts of SiH3Cl* didn't stay as they were. The lowest of those moved an atom of the surface by 2.5 Å, 1.21 eV above the given state.", "In rev-vdW-DF2 3 of 5 starts of SiH3Cl* on the clean face didn't stay as they were. The lowest of those became SiH2* + Cl* + H*, 1.19 eV below the given state, which may be short-lived.", "Cl*, with the layer, moves an atom of the slab by about 2.09 Å, so it doesn't simply lie on the face as that was cut.", "In rev-vdW-DF2 1 of 5 starts of Cl* didn't stay as they were. The lowest of those moved an atom of the surface by 2.4 Å, 0.10 eV below the given state, which may be short-lived.", "SiH3*, with the layer, moves an atom of the slab by about 2.34 Å, so it doesn't simply lie on the face as that was cut.", "The top, with the layer, moves an atom of the slab by about 1.76 Å, so it doesn't simply lie on the face as that was cut."]}, "run_times": ["a search for a fragment's layers with the learned potential PET-MAD (128 atoms): 7,575 s on 16 vCPUs (AMD EPYC).", "anneals by molecular dynamics, and relaxations with a learned potential, and not DFT (112 atoms): 118 s on one shared H100.", "relaxations with a learned potential, and not DFT (112 atoms): 3 s on one shared H100.", "rev-vdW-DF2 relaxation of a slab in our DFT code, 5 runs (112 atoms): 119 to 319 s each on 16 vCPUs (AMD EPYC, Intel Xeon).", "rev-vdW-DF2 single point on a slab in our DFT code, with a search for lower electronic states, 4 runs (112 to 117 atoms): 35 to 726 s each on 16 vCPUs (AMD EPYC, Intel Xeon).", "a search for a fragment's poses with the learned potential PET-MAD (101 atoms): 338 s on 16 vCPUs (AMD EPYC).", "a search for a step's saddles with the learned potential PET-MAD, 3 runs (101 to 117 atoms): 3,584 to 5,324 s each on 16 vCPUs (AMD EPYC, Intel Xeon).", "a search for a fragment's poses among spectators with the learned potential PET-MAD (117 atoms): 2,225 s on 16 vCPUs (AMD EPYC).", "rev-vdW-DF2 search for a saddle and its ends in our DFT code, with the learned potential PET-MAD choosing the steps, 3 runs (117 atoms): 958 to 5,577 s each on 16 vCPUs (AMD EPYC, Intel Xeon).", "r²SCAN+rVV10 single point on a slab in our DFT code, with a search for lower electronic states, 2 runs (112 to 117 atoms): 165 to 333 s each on 16 vCPUs (AMD EPYC, Intel Xeon).", "optB88-vdW single point on a slab in our DFT code, with a search for lower electronic states, 2 runs (112 to 117 atoms): 74 to 143 s each on 16 vCPUs (Intel Xeon).", "RPBE single point on a slab in our DFT code, with a search for lower electronic states, 2 runs (112 to 117 atoms): 30 to 32 s each on 16 vCPUs (AMD EPYC).", "rev-vdW-DF2 force constants of an adsorbate by finite differences in our DFT code (117 atoms): 780 s on 16 vCPUs (AMD EPYC)."]}